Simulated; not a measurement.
{"formula": "Dy2O3", "space_group": "Ia-3", "property": "point defect", "of": {"defect": "interstitial Al"}, "method": {"name": "r²SCAN supercell at one k-point, searched from several starting structures in PBEsol, corrected for its size, and set against HSE06's band edges, with the energies of the states that are stable or nearly so from a larger supercell of 160 atoms", "program": "VASP 6.6.1, with our DFT code for the band edges and the permittivity, and pydefect 0.10.1 for the correction", "known_error": "This sort of defect wasn't checked systematically, but donors' levels deeper than 0.1 eV were 0.4 eV from measured ones on average, and anion vacancies' 0.6 eV; formation energies were 0.5 eV off for Schottky and Frenkel pairs, nearly all in halides, and a like calculation of neutral oxygen vacancies was 0.8 eV off; those tests had no larger supercell."}, "notes": ["Aligned by the mean electrostatic potential, HSE06's valence-band top lies 0.71 eV below r²SCAN's, and its conduction-band bottom 0.25 eV above r²SCAN's, whose gap is 4.52 eV with the supercell's settings. The 4f electrons of Dy are held in the core, so any band edge, level or trapping that they would bring is left out. Unless it is said below, a deep level stays put while those edges move, so its depth changes by that edge's shift.", "The remaining notes are on the crystal's structure and ground state.", "Dy is calculated as trivalent, with its 4f electrons held in the core, so their moment and levels are left out. Its PAW file is pslibrary's, regenerated with an added f projector that was set by agreement with VASP.", "The gap in r²SCAN is usually too narrow, but the 4f levels that are left out, above all Pr's and Tb's, can really lie inside a wide gap, and make the real one narrower still."], "caution": "Some of these results are doubtful; see the notes after them.", "values": {"host_band_gap_eV": 5.48, "stable_charges": [3, 2], "further_charges_may_be_stable": true, "transition_levels": [{"charges": "+3/+2", "above_valence_band_eV": null, "below_conduction_band_eV": null}], "formation_energy_with_fermi_level_at_valence_band_top_eV": {"+3": -8.74, "+2": null}, "formation_energy_with_fermi_level_in_mid_gap_eV": -0.52, "growth_for_these_energies": {"favours_the_defect": "most", "chemical_potentials_from_elements_at_0_K_eV": {"Al": -0.19}, "in_equilibrium_with": ["solid DyAl₂ from the Materials Project", "solid DyAlO₃ from the Materials Project"]}, "unpaired_electrons": {"+3": 0, "+2": 1}}, "structure": {"cell": {"a": 10.598}, "sites": [["Dy", "8a", 0, 0, 0], ["Dy", "24d", 0.2825, 0, 0.25], ["O", "48e", 0.0986, 0.141, 0.6295]], "relaxed_in": "r²SCAN", "starting_structure": "a calculated one from the Materials Project"}, "ground_state": {"method": "r²SCAN", "program": "our DFT code", "energy_above_hull_meV_per_atom": 0, "magnetic_order_without_4f_moments": "none"}, "notes_on_the_results": {"notes": ["Charges from +3 to −1 were calculated, in a supercell of 80 atoms whose images lie 10.6 Å apart. There, at one mean-value k-point, away from Γ, VASP relaxed 15 defect structures with PBEsol, and then, with r²SCAN, the best at each charge that the defect held. A relaxation stops, often at its first step in the second functional, once it is predicted to gain under 4 meV more in the first or 8 meV in the second, and that gain is counted. One that runs out of steps may have up to 50 meV left. The size correction (after Kumagai and Oba) uses a static permittivity of 12.8.", "With r²SCAN, VASP also relaxed the states that are stable or nearly so in a larger supercell, of 160 atoms whose images lie 15.0 Å apart, and corrected them likewise. That changed their energies by +0.02 eV at +3, −0.01 eV at +2, −0.04 eV at +2 with the electron trapped, +0.09 eV at +1, +0.01 eV at 0 and −0.05 eV at −1. The results include those changes, while the structures, the relaxation that follows a capture and any other state's energy are the first cell's. Counting from the valence-band top, the first cell alone gave (+3/+2) at 4.02 eV; (+2/+1) unsettled at 4.66 eV; (+1/0) at 4.82 eV; (0/−1) at 5.18 eV. Not all of that is settled.", "The charges' crossing (+3/0) lies 4.50 eV above the valence-band top.", "At a charge of +3, it has 4 O at 1.75 to 1.78 Å. At a charge of 0, with one unpaired electron and 48% of the atoms' spin on one Dy, it has 3 O at 1.87 Å, and one Dy atom has moved 0.9 Å away from it. At a charge of −1, it has 2 O at 1.82 Å. At a charge of +2 the defect has the localised electron. It is shared by two Dy, which close from 4.14 to 3.92 Å and hold 29% and 22% of its orbital.", "From its element at 0 K, whatever else that would form, it costs 0.19 eV less.", "The following capture's numbers are only for information, and aren't settled, since the energy of one of its two charges isn't. At a charge of +2 the defect can capture a hole from the valence-band top, which frees 3.96 eV. The atoms then move, by 3.5 amu^½ Å in mass-weighted distance, and give 1.13 eV to phonons, so the emission peaks at 2.82 eV. Of that relaxation, 0.35 eV is the correction for the cell's size, mostly for the ions' polarisation beyond it. The motion and its forces are only those within the cell. By the forces that set off that motion, the phonons' mean energy is 47 meV, and so the Huang–Rhys factor is 24. That makes the band 0.55 eV wide at half its height in the cold, and 0.64 eV at 300 K. The two states' parabolas cross 1.8 eV up, which is the classical barrier to capture without light. Any error in HSE06's gap passes into these energies.", "At a charge of +2 the electron is loosely trapped. In our tests such ones came out up to 1.1 eV deeper than in HSE06, so that charge's energy and levels aren't settled. Whether a charge more negative than +2 is stable isn't known, since that turns on an energy that this method can't give.", "These numbers aren't settled, and are only for information. With the Fermi level at the valence-band top, the formation energy came out at −4.78 eV at a charge of +2, 0.01 eV at +1, 4.75 eV at 0 and 9.87 eV at −1. A localised carrier's energy is from an orbital of the distorted cell without it, and moves with its band edge from r²SCAN to HSE06. Counted from the valence-band top, the runs put the level (+3/+2) at 3.96 eV, the level (+2/0) at 4.77 eV and the level (0/−1) at 5.12 eV.", "O₂ is taken as no richer than at 1000 K and 1 bar, and all else is at 0 K. With the Fermi level less than 2.91 eV above the valence-band top its energy is below zero, so it would form until it had pushed the Fermi level back.", "The size correction reaches 1.6 eV in the first supercell, so the energy at a charge of +3 is less sure. Each charge's spin was chosen at a k-point that splits degenerate levels, and in PBEsol unless another came close there, so a higher one may be the true one. Only its likeliest places were calculated, so a lower one may have been missed. Only the nearest neighbours are listed, so longer bonds may be left out. HSE06 often makes so wide a gap too narrow, by a few tenths of an eV or, in the widest, by over 2 eV, so levels may lie further from one edge or both than is given, and one just inside the true gap may be missed. The edges' error also passes into the formation energies of charged states, and of those with a shallow or localised carrier.", "The functionals r²SCAN and HSE06 agree that this defect can turn positive (a donor level), but not on whether it can also turn negative (an acceptor level): in r²SCAN it is stable at a charge of +3 and +2; in HSE06 at +3, +2, +1, 0 and −1. A level counts here however deep it is, and needn't dope the crystal. In r²SCAN a state at a disputed charge isn't counted, so that difference may not be real. Further charges may be stable in r²SCAN. The defect has no settled list of charges in DD-RSH-CAM. Of the levels that can be compared, (0/−1) differs most: HSE06 and DD-RSH-CAM put it 92% and 87% of the way up their gaps, and differ by 5% of the gap. Levels that aren't settled in r²SCAN or DD-RSH-CAM are left out of this comparison, and the functionals may differ more on those. These results aren't independent: each hybrid starts from r²SCAN's structures and spins and tries no other charge, and r²SCAN takes HSE06's band edges.", "Across a series of dopants between the atoms in this crystal, r²SCAN, HSE06 and DD-RSH-CAM mostly agree on the trend of the levels that all three give as values. Among 8 dopants, 32 pairs of those levels have the same charges and lie at least 5% of the gap apart in some functional, and all three put 27 of these pairs in the same order. That leaves out any level that one of them doesn't settle, on which they may agree less. On whether a dopant can turn positive, negative, both or neither anywhere in the gap, they agree for 7 of the 7 whose stable charges all three give.", "The remaining notes are on the crystal's structure and ground state.", "Only estimates put some other structures of this formula higher, so one may still be lower. They rest partly on a stored DFT result in VASP's r²SCAN+rVV10, shifted by a fit to the scale of our DFT code's r²SCAN, and partly on a structure that a learned potential relaxed, and DFT didn't."]}, "run_times": {"this_property": ["Our DFT code, r²SCAN single point (40 atoms, 3×3×3 k-mesh): 10 s on 4 vCPUs (AMD EPYC).", "Our DFT code, HSE06 single point with band energies (40 atoms, 2×2×2 k-mesh, bands at 2 k-points): 2.6 min on 16 vCPUs (AMD EPYC).", "Our DFT code, r²SCAN single point with band energies (40 atoms, 32 k-points, bands at 4 k-points): 18 s on 4 vCPUs (AMD EPYC).", "Our DFT code, r²SCAN DFPT Γ-point phonons, permittivity and Born charges with their ground state (40 atoms, 3×3×3 k-mesh): 9.3 min on 16 vCPUs (AMD EPYC).", "pydefect, finite-size charge corrections, 27 runs: 1 to 7 s each on 4 vCPUs (AMD EPYC), summing to 69 s.", "Its runs, timed or not, include those on the perfect crystal, and any on an element, but not those behind its hull of competing phases."]}}